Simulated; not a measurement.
{"molecule": "ZnMe(CF3)", "what": "The cross section and rate for the ionisation of methyl(trifluoromethyl)zinc by electrons, with its polarisability, in the gas", "formula": "C2H3F3Zn", "ligands": {"Me": "methyl", "CF3": "trifluoromethyl"}, "about": "Each species is calculated as one molecule in vacuum, in its lowest form found. Molecules are chosen to fill series, and some have never been made.", "series": ["The ions of MMe(CF3), in the gas", "The ions of Zn(CF3)X, in the gas", "The ions of ZnMeX, in the gas", "The ions of ZnMe₂₋ₙ(CF3)ₙ, in the gas"], "method": {"structure": "The lowest form found of the neutral, a singlet, from starts that the learned potential OrbMol-v2 proposed. It was relaxed in ωB97X-D3(BJ), in PySCF.", "cross_section": "The binary-encounter-Bethe (BEB) model of Kim and Rudd (Phys. Rev. A 50, 3954), a formula with no fitted constant, on the binding and kinetic energies of Hartree–Fock orbitals from PySCF 2.15.1. Those are in def2-TZVP. The level with the largest share (94%) of the orbital that ωB97X-D3(BJ)'s ion lacks is moved to ωB97M-V's vertical ionisation energy, as is any that lies above that, and the others keep Hartree–Fock's energies, which are often too deep. The rates depend strongly on those levels, so they're rougher than the peak. It's the total over all the ions that a collision gives, but leaves out excitation followed by autoionisation. Orbitals of like energies are listed together. Atoms beyond Ne have that basis uncontracted, and SBKJC core potentials, after Huo and Kim (Chem. Phys. Lett. 319, 576). Ionisation from those cores is left out.", "on_G₀W₀'s_levels": "The same sum, on ωB97X-D3(BJ)'s orbitals in that basis, with their binding energies from PySCF's G₀W₀ (density-fitted, by analytic continuation), and with no level moved. Each estimates a band of the photoelectron spectrum, without spin–orbit coupling, though beyond about 20 eV a real band often breaks up into satellites. Levels that DFT puts deeper than 40 eV only keep DFT's energies, and are marked so. A level's make-up is Löwdin's, in the free atoms' orbitals.", "dipole_and_polarisability": "ωB97M-V without its VV10 term, in PySCF, with all electrons in x2c-TZVPPall and diffuse functions. The polarisability is the electronic part alone, from the dipole in small static fields."}, "checks_against_measurements": ["On 13 measured peak cross sections of main-group molecules (etchants, CO2 and halides of Si, Ga, Ge and Sn), BEB on Hartree–Fock's levels is off by a mean of 1.54 Å² (20.6%), and it misses the limits that were set beforehand (20% in values, 50% in their differences, and 85% of those with the right sign). Its mean signed error is -9.8%, and its largest is 3.71 Å². Its differences between related molecules are 38% off, and 10 of the 11 that are clearly not zero have the right sign. On those 13, BEB on G₀W₀'s levels is off by 22.7%, and misses the limits too. On 7 more (alcohols, oxides of nitrogen and C2H2), which are too few to judge, the two are off by 12.5% and 20.6%, or 16.1% and 19.5% with a rough value for SiMe4.", "The rates, and the cross sections away from the peak, aren't checked.", "On 240 measured photoelectron bands up to 20 eV, of 50 small closed-shell molecules with no metal (matched in order), G₀W₀ is off by a mean of 0.24 eV (1.6%) and at most 1.0 eV, which passes the limit of 3% that was set beforehand. On 58 measured first bands of closed shells, many with heavy atoms, G₀W₀ is off by a mean of 0.15 eV (1.3%) and at most 0.5 eV, which passes the limit of 3% that was set beforehand. Radicals' aren't checked.", "On 16 measured polarisabilities (of hydrides, halides, three metallocenes and OsO4), ωB97M-V is off by a mean of 0.31 Å³ (3.6%), which passes the limit of 6% that was set beforehand, as do its trends. It had no case like this one, so this counts as unchecked."], "vertical_ionisation_energy_eV": {"ωB97M-V": 10.49, "PBE0-D3(BJ)": 10.19, "r²SCAN-D4": 9.98, "B2GP-PLYP-D3(BJ)": 10.46, "CCSD(T)": 10.55}, "Hartree–Fock_orbitals_[binding_eV,kinetic_eV,electrons]": [[11.1, 39.3, 2, "moved to the ionisation energy"], [12.9, 56.6, 2], [14.9, 28.8, 4], [16.9, 94.0, 2], [17.3, 90.9, 4], [18.5, 85.4, 4], [20.7, 120.2, 2], [21.2, 88.7, 4], [22.3, 211.0, 2], [22.5, 293.9, 8], [25.2, 55.8, 2], [25.6, 74.9, 2], [43.5, 105.6, 4], [45.9, 92.0, 2], [107.0, 151.2, 6], [159.3, 79.2, 2], [305.1, 435.9, 2], [311.6, 436.5, 2], [715.9, 1013.4, 6]], "BEB_cross_section_Å²": {"12 eV": 0.159, "15 eV": 0.581, "20 eV": 1.96, "30 eV": 4.84, "50 eV": 7.94, "70 eV": 9.15, "100 eV": 9.61, "200 eV": 8.69, "500 eV": 5.81, "1000 eV": 3.76}, "its_peak": {"eV": 104, "Å²": 9.62}, "BEB_rate_coefficient_for_Maxwellian_electrons_m³_per_s": {"kT = 2 eV": {"value": 1e-16, "with_the_methods'_highest_and_lowest_ionisation_energies": [9.7e-17, 1.3e-16]}, "kT = 3 eV": {"value": 9.5e-16, "with_the_methods'_highest_and_lowest_ionisation_energies": [9.3e-16, 1.1e-15]}, "kT = 5 eV": {"value": 7.5e-15, "with_the_methods'_highest_and_lowest_ionisation_energies": [7.4e-15, 8.1e-15]}, "kT = 10 eV": {"value": 4.8e-14, "with_the_methods'_highest_and_lowest_ionisation_energies": [4.7e-14, 5e-14]}}, "on_G₀W₀'s_levels": {"G₀W₀_levels_[binding_eV,kinetic_eV,electrons,make-up]": [[10.6, 51.5, 2, "59% C 2p, 22% F 2p"], [12.2, 55.7, 2, "37% C 2p, 31% Zn 4s"], [14.2, 38.2, 4, "56% C 2p, 37% H 1s"], [14.6, 96.1, 2, "100% F 2p"], [15.1, 91.2, 4, "97% F 2p"], [16.2, 86.4, 4, "99% F 2p"], [17.3, 218.2, 2, "63% Zn 3d, 26% F 2p"], [17.9, 293.1, 8, "96% Zn 3d"], [18.9, 114.2, 2, "40% F 2p, 26% C 2p"], [19.3, 87.6, 4, "71% F 2p"], [22.5, 44.5, 2, "49% C 2s, 35% H 1s"], [22.7, 78.4, 2, "51% F 2p, 25% C 2s"], [37.3, 106.1, 4, "84% F 2s"], [39.8, 90.4, 2, "70% F 2s"], [91.2, 150.6, 6, "100% Zn 3p", "DFT's"], [138.5, 78.8, 2, "99% Zn 3s", "DFT's"], [279.3, 435.5, 2, "99% C 1s", "DFT's"], [285.3, 436.0, 2, "100% C 1s", "DFT's"], [674.1, 1012.8, 6, "100% F 1s", "DFT's"]], "BEB_cross_section_Å²": {"12 eV": 0.119, "15 eV": 0.63, "20 eV": 2.41, "30 eV": 5.8, "50 eV": 9.25, "70 eV": 10.6, "100 eV": 11.1, "200 eV": 10.0, "500 eV": 6.69, "1000 eV": 4.32}, "its_peak": {"eV": 104, "Å²": 11.1}, "BEB_rate_coefficient_for_Maxwellian_electrons_m³_per_s": {"kT = 2 eV": 1e-16, "kT = 3 eV": 1.1e-15, "kT = 5 eV": 8.8e-15, "kT = 10 eV": 5.7e-14}, "agreement": "Its first level, at 10.60 eV, is 1% above ωB97M-V's vertical ionisation energy. Its peak is 15% above that on Hartree–Fock's levels, and its rate at kT = 3 eV is 13% above theirs."}, "in_ωB97M-V": {"dipole_moment_D": 3.06, "mean_polarisability_Å³": 7.88}, "atoms_in_ωB97X-D3(BJ)_Å": "Zn 0.000 0.000 0.000; C 0.374 0.418 -1.846; H -0.505 0.849 -2.333; H 0.660 -0.480 -2.398; H 1.192 1.139 -1.924; F 0.535 0.079 2.772; C -0.385 -0.436 1.909; F -1.590 0.038 2.335; F -0.410 -1.776 2.157", "run_times": ["ωB97X-D3(BJ) relaxations of a neutral species, with its vibrations, and its single points in four functionals and with spin–orbit coupling, and its ions at that structure, its Hartree–Fock orbitals and its dipole in small fields, in PySCF (9 atoms): 632 s on 4 vCPUs (AMD EPYC).", "ωB97X-D3(BJ) single points of a neutral and its cation, with the neutral's Hartree–Fock orbitals and G0W0 levels, in PySCF (9 atoms): 54 s on 4 vCPUs (AMD EPYC)."]}